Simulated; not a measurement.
{"formula": "Li6MgH8", "space_group": "Fm-3m", "property": "Bader charges", "method": {"name": "r²SCAN, with Bader's analysis of the density", "program": "our DFT code", "known_error": "In our tests on over 100 crystals, our DFT code's and VASP's mean charges of an element differed by 0.01 e in the median, and by about 0.3 e at most, in perchlorates, where our DFT code's match a calculation with all the electrons."}, "notes": ["A Bader charge is not an oxidation state: in a salt it's usually smaller, and in an alloy it also counts how the atoms share the space.", "Our own script averages the atoms' charges, and gives any maximum of the density on a bond between two like atoms of a non-metal or metalloid to those atoms.", "The remaining notes are on the crystal's structure and ground state.", "The gap in r²SCAN is typically 20 to 30% too narrow, by our tests."], "values": {"mean_charges_e": {"Li": 0.88, "Mg": 1.65, "H": -0.86}, "mean_basin_volumes_Å3": {"Li": 3.5, "Mg": 5.3, "H": 13.6}}, "structure": {"cell": {"a": 8.149}, "sites": [["Li", "24d", 0, 0.25, 0.25], ["Mg", "4a", 0, 0, 0], ["H", "8c", 0.25, 0.25, 0.25], ["H", "24e", 0.2357, 0, 0]], "relaxed_in": "r²SCAN", "starting_structure": "a calculated one, made by putting other elements into a structure from the Materials Project or the Crystallography Open Database and relaxing it with the learned potential PET-OMat"}, "ground_state": {"method": "r²SCAN", "program": "our DFT code", "energy_above_hull_meV_per_atom": 20, "magnetic_order": "none"}, "run_times": {"this_property": ["Our DFT code, r²SCAN single point with Bader charges (15 atoms, 7×7×7 k-mesh): 4 s on 4 vCPUs (Intel Xeon)."]}}